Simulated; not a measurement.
{"formula": "TaNb2Mo3", "space_group": "P4/mmm", "property": "orbital make-up of the electronic states", "method": {"name": "r²SCAN, with Löwdin's projections of the states", "program": "our DFT code", "known_error": "In our tests on 61 crystals, our DFT code and VASP agreed within 0.05 eV on a centre and 1 point on a share nine times in ten, but another choice of orbitals often changes a share by 10 to 60% of itself, and typically moves a centre by 0.1 eV, or by 0.3 for an early metal's d and 0.7 for a metal's p."}, "notes": ["Our DFT code projects the states on free atoms' orbitals, made orthogonal by Löwdin's method, and our own script averages over energy, so counts and shares are approximate.", "A shell's centre is the mean energy of the middle 80% of its filled states, over all its element's atoms, and its marks are the means around their 10% and 90% points. Its count includes its share of the bonds, so a formally empty shell has one too.", "Energies are from the Fermi level, and states are counted down to −17 eV. A shell may have gaps between its marks, so its centre is a mean and needn't be a level. Weight in a distant band can pull a mark far out, and the centre too.", "Densities of states are of both spins, and are converged to about 5%, except beside narrow peaks and in dips. Those at the Fermi level are averaged over about 0.1 eV, so beside a steep edge they take in its tail.", "The rest of the states lies in shells that aren't named, such as most elements' outer s, or in no orbital, as between the atoms. Most metals' empty p shells aren't projected on, so their neighbours' counts and shares take in part of that weight.", "These states are calculated without spin–orbit coupling, which would split Ta 5d."], "values": {"filled_shells": {"Ta 5d": {"electrons_per_atom": 3.9, "centre_eV": -2.11, "lower_mark_eV": -3.9, "upper_mark_eV": -0.5}, "Nb 4d": {"electrons_per_atom": 4.2, "centre_eV": -2.07, "lower_mark_eV": -3.8, "upper_mark_eV": -0.5}, "Mo 4d": {"electrons_per_atom": 5.3, "centre_eV": -1.99, "lower_mark_eV": -3.8, "upper_mark_eV": -0.5}}, "states_at_the_fermi_level_per_eV_per_atom": 0.57, "mean_states_per_eV_per_atom_in_ranges_from_the_fermi_level": {"−1.5 to 0 eV": 1.26, "−0.3 to 0 eV": 0.74, "0 to 0.3 eV": 0.52, "0 to 1.5 eV": 0.44}, "shares_at_the_fermi_level_percent": {"Mo 4d": 47, "Nb 4d": 23, "Ta 5d": 11, "the rest": 19}, "states_at_the_fermi_level_per_eV_per_atom_of_its_element": {"Ta 5d": 0.36, "Nb 4d": 0.39, "Mo 4d": 0.54}}, "structure": {"cell": {"a": 3.217, "c": 9.659}, "sites": [["Ta", "1a", 0, 0, 0], ["Nb", "2g", 0, 0, 0.3331], ["Mo", "1d", 0.5, 0.5, 0.5], ["Mo", "2h", 0.5, 0.5, 0.1669]], "relaxed_in": "r²SCAN", "starting_structure": "a calculated one from the Open Quantum Materials Database"}, "ground_state": {"method": "r²SCAN", "program": "our DFT code", "energy_above_hull_meV_per_atom": 2, "magnetic_order": "none"}, "notes_on_the_results": {"notes": ["Within 1.5 eV of the Fermi level the density of states, per eV and atom and averaged over about 0.1 eV, is highest (1.81) at −0.75 eV. It stays above half of that from −2.38 to −0.23 eV, which reaches beyond those 1.5 eV. Within 1.5 eV of the Fermi level it is lowest (0.28) at +1.10 eV."]}, "run_times": {"this_property": ["Our DFT code, r²SCAN single point with density of states (6 atoms, 484 k-points, 2,800-point k-mesh for the density of states): 32 s on 4 vCPUs (AMD EPYC)."]}}